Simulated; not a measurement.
{"formula": "Ag3VSeS3", "space_group": "R3m", "property": "Seebeck coefficient against doping and temperature", "of": {"carriers": "electrons"}, "method": {"name": "Boltzmann equation at a constant relaxation time, on HSE06's bands with spin–orbit coupling, as our own script fitted them to its levels and r²SCAN's", "program": "The DFT code and BoltzTraP2 26.3.1", "known_error": "In our tests on 16 doped crystals with gaps under 1 eV in r²SCAN, it missed 66 measured coefficients by 20 μV/K in the median, and nine in ten by under 70."}, "notes": ["BoltzTraP2 interpolated the bands from 139 k-points that symmetry leaves distinct, and misses further points near the edges by about 2 meV.", "Each mass is that of one parabolic band with as many electrons and the same conductivity or Seebeck coefficient.", "The values without an axis are for grains of all orientations side by side.", "While one sign of carrier conducts, the coefficient depends on how the relaxation time changes with energy, and not on its length. The second set of values has scattering in proportion to the density of states, which in doped crystals missed measurements by more, nearly always falling short, and sometimes had the wrong sign.", "Doping only moves the Fermi level in the static crystal's bands, which is crude at 10²¹ per cm³. Phonon drag and polarons are left out, and whether the crystal can be so doped or so heated isn't calculated.", "The remaining notes are on the crystal's structure and ground state.", "r²SCAN+rVV10 puts Cu's and Ag's filled d levels too high, so such a compound's gap is typically 0.6 to 1.1 eV too narrow, and can close."], "caution": "Some of these results are doubtful; see the notes after them.", "values": {"net_doping_per_cm3": [1e+18, 1e+19, 1e+20, 1e+21], "seebeck_coefficient_microvolt_per_K": {"300 K": [-802, -604, -406, -217], "600 K": [-853, -655, -456, -257], "900 K": [-856, -669, -470, -270]}, "seebeck_coefficient_with_scattering_by_density_of_states_microvolt_per_K": {"300 K": [-727, -529, -335, -174], "600 K": [-854, -656, -458, -268], "900 K": [-787, -686, -488, -291]}, "seebeck_coefficient_by_axis_microvolt_per_K": {"a": {"300 K": [-803, -605, -408, -218], "600 K": [-853, -655, -456, -257], "900 K": [-855, -667, -469, -268]}, "c": {"300 K": [-799, -600, -403, -215], "600 K": [-853, -655, -456, -257], "900 K": [-859, -672, -473, -273]}}, "conductivity_over_relaxation_time_1e18_per_ohm_m_s": {"300 K": [0.005, 0.05, 0.5, 4.6], "600 K": [0.0038, 0.038, 0.38, 3.7], "900 K": [0.0032, 0.032, 0.32, 3.1]}, "conductivity_over_relaxation_time_by_axis_1e18_per_ohm_m_s": {"a": {"300 K": [0.0052, 0.051, 0.51, 4.7], "600 K": [0.0039, 0.039, 0.39, 3.8], "900 K": [0.0033, 0.033, 0.33, 3.2]}, "c": {"300 K": [0.0048, 0.048, 0.47, 4.3], "600 K": [0.0036, 0.036, 0.36, 3.5], "900 K": [0.0031, 0.03, 0.3, 3.0]}}, "undoped_seebeck_coefficient_microvolt_per_K": {"900 K": 832}, "undoped_seebeck_coefficient_with_scattering_by_density_of_states_microvolt_per_K": {"900 K": 940}, "undoped_seebeck_coefficient_by_axis_microvolt_per_K": {"a": {"900 K": 834}, "c": {"900 K": 825}}, "undoped_conductivity_over_relaxation_time_1e18_per_ohm_m_s": {"900 K": 0.0008}, "undoped_conductivity_over_relaxation_time_by_axis_1e18_per_ohm_m_s": {"a": {"900 K": 0.00083}, "c": {"900 K": 0.00074}}, "undoped_carriers_of_each_sign_per_cm3": {"900 K": 2.4e+16}, "fermi_level_above_the_conduction_band_bottom_eV": {"300 K": [-0.18, -0.12, -0.06, 0.01], "600 K": [-0.41, -0.29, -0.17, -0.05], "900 K": [-0.66, -0.48, -0.3, -0.11]}, "conductivity_mass_in_electron_masses": {"300 K": [5.6, 5.6, 5.7, 6.1], "600 K": [7.4, 7.4, 7.4, 7.6], "900 K": [8.8, 8.8, 8.8, 9.0]}, "seebeck_mass_in_electron_masses": {"300 K": [11, 11, 11, 11], "600 K": [8.1, 8.1, 8.1, 7.7], "900 K": [6.0, 6.0, 6.0, 5.7]}, "highest_power_factor_over_relaxation_time_1e10_W_per_m_K2_s": {"300 K": 22, "600 K": 24, "900 K": 23}, "doping_at_that_power_factor_per_cm3": {"300 K": 1e+21, "600 K": 1e+21, "900 K": 1e+21}, "seebeck_coefficient_at_that_power_factor_microvolt_per_K": {"300 K": -217, "600 K": -257, "900 K": -270}, "gap_of_these_bands_eV": 1.67}, "structure": {"cell": {"a": 8.577, "c": 9.94}, "sites": [["Ag", "9b", 0.1675, 0.8325, 0], ["V", "3a", 0, 0, 0.1646], ["Se", "3a", 0, 0, 0.4075], ["S", "9b", 0.1921, 0.8079, 0.7553]], "relaxed_in": "r²SCAN+rVV10", "starting_structure": "a calculated one from the Open Quantum Materials Database"}, "ground_state": {"method": "r²SCAN+rVV10", "program": "dft", "energy_above_hull_meV_per_atom": 81, "magnetic_order": "none"}, "notes_on_the_results": {"notes": ["The electrons are so heavy that they may hop rather than move in bands, which the calculation assumes.", "The bands are r²SCAN's, corrected by a fit to HSE06's own levels at 48 k-points. Near the edges the fit misses a point that is left out of it by about 11 meV, on average.", "The bands have a gap of 1.67 eV, against a gap of 0.84 eV in r²SCAN with spin–orbit coupling.", "Within 0.3 eV of their bottom, the conduction bands have minima at the zone-boundary point k = (0.5, 0, 0.5) (3 valleys) and at Γ (one valley, shared by 2 bands, 0.01 eV higher). Here k is in the reciprocal axes of the conventional cell. Near the conduction band's bottom the fit misses one of HSE06's own levels by 30 meV, so a valley there may be only the fit's, and the electrons' masses and coefficients may be well off. Valleys with a barrier of under 15 meV between them count as one.", "The undoped crystal's own electrons and holes change the coefficient by 10 μV/K or more up to 10¹⁸ per cm³ at 900 K, and the second set's often at heavier doping and lower temperature too. Those values hang on the gap, and on giving electrons and holes the same relaxation time.", "The undoped values hang on the gap, and the coefficient above all on the assumption that electrons and holes have the same relaxation time. At 900 K they hold only for a perfect crystal, since a real one's defects can outnumber so few carriers. At 900 K the coefficient can be tens of μV/K off, since the sums count no state over 18 kT from the Fermi level. At 300 and 600 K the gap is too wide for the sums to give them.", "The highest power factor is sought among the dopings of 10¹⁷ to 10²¹ per cm³ that give the coefficient the carriers' own sign, and leave the Fermi level within 0.5 eV of the gap. At 300, 600 and 900 K it is still rising at one of those limits."]}, "run_times": {"this_property": ["r²SCAN single point, 2 runs (8 atoms): 11 s (54 k-points) and 19 s (196 k-points) on 4 vCPUs (AMD EPYC).", "r²SCAN single point with band energies, 3 runs (8 atoms, 112 k-points): from 14 s (bands at 12 k-points) to 27 s (bands at 103 k-points) on 4 vCPUs (AMD EPYC), summing to 63 s.", "r²SCAN+SOC single point with band energies, 7 runs (8 atoms, 108 k-points): from 10 s (bands at 6 k-points) to 42 s (bands at 77 k-points) on 16 vCPUs (Intel Xeon), summing to 2.6 min.", "Gaussian-process model of a hybrid's correction to the bands, 4 runs: 1 to 2 s each on 4 vCPUs (AMD EPYC), summing to 7 s.", "HSE06+SOC single point with band energies, 3 runs (8 atoms, 3×3×3 k-mesh, light settings): from 1.9 min (bands at 12 k-points) to 7.5 min (bands at 18 k-points) on 16 vCPUs, summing to 12 min.", "BoltzTraP2, band interpolation and Boltzmann transport (8 atoms, 18 bands, 139 irreducible k-points): 6 s on 4 vCPUs (AMD EPYC).", "BoltzTraP2, band interpolation and search for valleys (8 atoms, 18 bands, 139 irreducible k-points): 3 s on 4 vCPUs (AMD EPYC).", "Together these used 4.1 vCPU-hours."]}}